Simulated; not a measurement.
{"formula": "Ca2CdBiP", "space_group": "Cmc2_1", "property": "effective masses", "method": {"name": "r²SCAN+rVV10 without spin–orbit coupling or phonons, as the bare bands' conductivity masses, averaged over each edge's carriers at 300 K", "program": "The DFT code and BoltzTraP2 26.3.1", "known_error": "Without spin–orbit coupling, masses in compounds of Tl, Pb, Bi, Po or At can be far off, and in our tests on two lead chalcogenides were about four times the measured ones or more."}, "notes": ["A carrier's mass is the harmonic mean over directions.", "The distance to the next band is the least at one k-point, among the states within 0.1 eV of the edge.", "Spin–orbit coupling on its heavy atoms can change the masses markedly.", "Values are capped at 50 mₑ. A heavier mass is only rough, and the interpolation's noise can make it far too light.", "Coordinates of k are in the reciprocal axes of the conventional cell.", "The remaining notes are on the crystal's structure and ground state.", "Without spin–orbit coupling, the gap in r²SCAN+rVV10 of a compound of Pb, Bi or Po can be far wider than the real one, as it is in PbTe and Bi₂Te₃.", "With spin–orbit coupling a gap in r²SCAN+rVV10 is usually too narrow, so it needn't be nearer the real one than the gap without."], "values": {"electron_mass_mₑ": 0.17, "electron_masses_by_direction_mₑ": {"along b": 0.14, "along c": 0.17, "along a": 0.2}, "electron_density_of_states_mass_mₑ": 0.16, "effective_density_of_conduction_states_at_300_K_per_cm3": 1.6e+18, "conduction_bottom_at": "Γ", "distance_to_the_next_conduction_band_eV": 0.38, "hole_mass_mₑ": 0.42, "hole_masses_by_direction_mₑ": {"along a": 0.15, "along c": 1.6, "along b": "over 50"}, "hole_density_of_states_mass_mₑ": 1.6, "effective_density_of_valence_states_at_300_K_per_cm3": 5e+19, "valence_top_at": "zone-boundary point k = (0, 1, 0)", "distance_to_the_next_valence_band_eV": 0.08}, "structure": {"cell": {"a": 4.403, "b": 16.171, "c": 7.617}, "sites": [["Ca", "4a", 0, 0.0356, 0], ["Ca", "4a", 0, 0.2247, 0.4114], ["Cd", "4a", 0, 0.4029, 0.1777], ["Bi", "4a", 0, 0.4181, 0.7874], ["P", "4a", 0, 0.1746, 0.7747]], "relaxed_in": "r²SCAN+rVV10", "starting_structure": "a calculated one from the Open Quantum Materials Database"}, "ground_state": {"method": "r²SCAN+rVV10", "program": "dft", "energy_above_hull_meV_per_atom": 12, "magnetic_order": "none"}, "notes_on_the_results": {"notes": ["Holes, whose edge lies at the zone-boundary point k = (0, 1, 0): 0.15 mₑ along a, 1.56 along c and 57 along b, with a harmonic mean of 0.42. Their density-of-states mass, with all bands and valleys, is 1.57 mₑ. At the edge's own wavevector, the next band lies 0.39 eV lower. Among the states within 0.1 eV of the edge, that vertical distance falls to about 0.08 eV."]}, "run_times": {"this_property": ["r²SCAN+rVV10 single point with band energies, 6 runs (10 atoms, 80 k-points): from 12 s (bands at 45 k-points) to 56 s (bands at 125 k-points) on 16 vCPUs (Intel Xeon), summing to 3.4 min.", "BoltzTraP2, band interpolation and Boltzmann transport (10 atoms, 6 bands, 645 irreducible k-points): 14 s on 4 vCPUs (Intel Xeon).", "Together these used 55 vCPU-minutes."]}}